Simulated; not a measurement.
{"formula": "Mn5VO12", "space_group": "C2/m", "property": "electric field gradients and quadrupole couplings", "method": {"name": "r²SCAN+U+rVV10 (U = 1.7 eV on Mn and 1 eV on V)", "program": "dft", "known_error": "In our tests on 74 crystals, none a known magnet or with a U, 83 quadrupole couplings lay typically 10% from the measured ones, but small ones can be far off, and in four salts with nearly degenerate d orbitals Fe's Mössbauer splittings were mostly 1.6 to 3 times too large."}, "notes": ["The gradients are for atoms at rest. Vzz is the tensor's principal value of largest size. A coupling is the size of eQVzz/h, for the isotope's tabulated quadrupole moment Q (Stone, IAEA, INDC(NDS)-0833, 2021). A site's number counts its element's sites in the structure's order.", "The gradients are those of the magnetic state, whose order, uneven filling of the orbitals or slight distortion can give a site a gradient or an asymmetry that the structure's symmetry forbids. Where it makes a site's atoms differ, the largest is given. An NQR line leaves out the hyperfine field of that order, which would split it.", "The remaining notes are on the crystal's structure and ground state.", "In our tests on oxides, the gap in r²SCAN with a U missed measured ones by 0.5 eV on average, and was about as often too wide as too narrow.", "r²SCAN+U+rVV10 can choose the wrong magnetic order, or give one to a crystal that really has none."], "caution": "The crystal's structure or ground state is in some doubt; see the notes after the results.", "structure": {"cell": {"a": 4.954, "b": 8.668, "c": 8.963, "beta": 79.86}, "sites": [["Mn", "2a", 0, 0, 0], ["Mn", "4g", 0, 0.3333, 0], ["Mn", "4h", 0, 0.1679, 0.5], ["V", "2d", 0, 0.5, 0.5], ["O", "4i", 0.2048, 0, 0.3938], ["O", "4i", 0.3679, 0, 0.8932], ["O", "8j", 0.2012, 0.3285, 0.3914], ["O", "8j", 0.1322, 0.1666, 0.1066]], "relaxed_in": "r²SCAN+U+rVV10 (U = 1.7 eV on Mn and 1 eV on V)", "starting_structure": "a calculated one from the Materials Project"}, "values": {"sites": {"Mn1": {"Vzz_1e21_V_per_m2": 2.1, "asymmetry": 0.11, "isotope": "55Mn", "quadrupole_coupling_size_MHz": 16.8, "highest_NQR_line_MHz": 5.02}, "Mn2": {"Vzz_1e21_V_per_m2": 2.13, "asymmetry": 0.2, "isotope": "55Mn", "quadrupole_coupling_size_MHz": 17.0, "highest_NQR_line_MHz": 5.05}, "Mn3": {"Vzz_1e21_V_per_m2": 1.45, "asymmetry": 0.15, "isotope": "55Mn", "quadrupole_coupling_size_MHz": 11.6, "highest_NQR_line_MHz": 3.46}, "V": {"Vzz_1e21_V_per_m2": 7.69, "asymmetry": 0.02, "Vzz_axis": "at 27° to its shortest bond (to O)", "isotope": "51V", "quadrupole_coupling_size_MHz": 9.67, "highest_NQR_line_MHz": 2.07}, "O1": {"Vzz_1e21_V_per_m2": -4.58, "asymmetry": 0.58, "isotope": "17O", "quadrupole_coupling_size_MHz": 2.84, "highest_NQR_line_MHz": 0.804}, "O2": {"Vzz_1e21_V_per_m2": -3.58, "asymmetry": 0.07, "isotope": "17O", "quadrupole_coupling_size_MHz": 2.22, "highest_NQR_line_MHz": 0.664}, "O3": {"Vzz_1e21_V_per_m2": -5.01, "asymmetry": 0.54, "isotope": "17O", "quadrupole_coupling_size_MHz": 3.1, "highest_NQR_line_MHz": 0.885}, "O4": {"Vzz_1e21_V_per_m2": -3.62, "asymmetry": 0.07, "isotope": "17O", "quadrupole_coupling_size_MHz": 2.24, "highest_NQR_line_MHz": 0.671}}}, "ground_state": {"method": "r²SCAN+U+rVV10", "program": "dft", "energy_above_hull_meV_per_atom": 117, "magnetic_order": "ferromagnetic", "kind_of_order_is_decided_in_this_method": false}, "notes_on_the_results": {"notes": ["By Löwdin's projections, V's d orbitals hold 3.14 electrons, and dxy + dx²−y² − (dxz + dyz)/2 − dz² is +0.54, with z along the axis of Vzz. These counts move charge from anions to cations, so they compare only between sites with like neighbours, and to about 0.03 electron. A positive imbalance makes Vzz more positive, but uneven p orbitals, which aren't counted, often outweigh it.", "The remaining notes are on the crystal's structure and ground state.", "The magnetic order is undecided, since the lowest states are too close to rank with confidence.", "The electrons with a U may settle in several states, and this is the lowest that a search found in this cell."]}, "run_times": {"this_property": ["r²SCAN+U+rVV10 single point with electric field gradients (18 atoms, 224 k-points, spin-polarised): 61 s on 16 vCPUs (AMD EPYC).", "r²SCAN+U+rVV10 single point (18 atoms, 224 k-points, spin-polarised): 63 s on 16 vCPUs (AMD EPYC).", "Together these used 33 vCPU-minutes."]}}